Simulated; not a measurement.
{"formula": "LuCoC2", "space_group": "Amm2", "property": "sound speeds, the Debye temperature, and rough estimates of the thermal conductivity", "method": {"name": "Christoffel's equation for sound, starting from the crystal as relaxed in OFR2", "program": "VASP 6.6.1", "run_in": "OFR2", "by_quantity": ["Debye temperature, longitudinal speed of sound, transverse speed of sound: OFR2, from the elastic constants"], "in_general": "The elastic constants, from strained cells in the ground state's own method, give the speeds and the Debye temperature. Cahill's model gives the conductivity of a glass, and Slack's formula a rough one for the crystal, with no scattering calculated and the anharmonicity guessed from Poisson's ratio. In our test on 51 measured crystals, with r²SCAN's elastic constants, Slack's was typically off by a factor of 2.6, either way. The ground state's own program gives the stresses. Our own scripts fit the elastic constants to them, and apply the published formulas."}, "structure": {"cell": {"a": 3.419, "b": 4.445, "c": 5.898}, "sites": [["Lu", "2a", 0, 0, 0], ["Co", "2b", 0.5, 0, 0.3841], ["C", "4e", 0.5, 0.1566, 0.6935]], "relaxed_in": "OFR2", "starting_structure": "a calculated one from the Materials Project"}, "values": {"longitudinal_sound_speed_of_a_polycrystal_in_km/s": 5.88, "shear_sound_speed_of_a_polycrystal_in_km/s": 3.32, "Debye_mean_of_the_sound_speeds_in_km/s": 3.66, "highest_sound_speed_in_any_direction_in_km/s": 6.95, "lowest_sound_speed_in_any_direction_in_km/s": 3.05, "acoustic_impedance_of_a_polycrystal_in_MRayl": 56.2, "Debye_temperature_from_the_elastic_constants_in_K": 486, "least_lattice_thermal_conductivity_at_300_K_by_Cahill's_model_in_W/(m_K)": 1.18, "lattice_thermal_conductivity_at_300_K_by_Slack's_formula_in_W/(m_K)": null}, "notes_on_the_results": {"notes": ["Sound, from the elastic constants by VASP's OFR2: in a polycrystal 5.88 km/s lengthwise and 3.32 in shear, from a bulk modulus of 189 GPa, a shear modulus of 106 GPa and a density of 9.55 g/cm³. Its acoustic impedance is 56.2 MRayl.", "The three waves' speeds in km/s are 4.95, 3.07 and 3.06 along a; 6.82, 3.93 and 3.07 along b; 6.20, 3.93 and 3.06 along c. Over all directions they range from 3.05 to 6.95.", "Debye temperature: 486 K, from a mean speed of 3.66 km/s, which is over the single crystal's directions and weights the slowest waves most.", "Cahill's model gives 1.18 W/(m K) at 300 K for the conductivity that its lattice would have as a glass, which is roughly the least that it could have.", "In OFR2 it is a metal, whose electrons carry and scatter heat, so Slack's estimate is left out."]}, "run_times": {"this_calculation": ["The learned potential PET-OMat, finite-difference Hessian to precondition DFT's relaxation, 6 runs (4 atoms): 7 to 10 s each on 4 vCPUs (AMD EPYC), summing to 50 s.", "VASP, OFR2 relaxation in a fixed cell for the elastic constants, 6 runs (4 atoms, 8,800 k-points): from 36 min to 2.4 h (both of those: 3 steps) on 32 vCPUs, summing to 7.4 h.", "Together these used 238 vCPU-hours."]}}